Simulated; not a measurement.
{"property": "formation energy and charge levels of a defect in a 2D semiconductor or insulator", "host": "monolayer WSe₂ (2H) under 2% biaxial tension", "formula": "WSe2", "defect": "Se on a site of W", "symbol": "Se_W", "series": ["Atoms on a site of W, in monolayer WSe₂ under 2% biaxial tension, with what is put in changing", "Se_W in monolayer WSe₂, with the biaxial strain changing"], "method": "Plane-wave PAW DFT in our DFT code, on a free-standing monolayer that repeats only in its plane, with no symmetry and no vibrations. r²SCAN+rVV10 made 78 rough relaxations in a cell of 48 sites at one k-point, from different sites, remade bonds, random moves and net spins, and from the lowest neutral shapes among 120 relaxations in the learned potential PET-MAD and in another. r²SCAN+rVV10 relaxed the lowest few at each charge in the main cell of 108 sites at Γ, and HSE06, which has no dispersion here, relaxed the lowest few of those, and each charge's shape at the next. r²SCAN+rVV10 also tried HSE06's lowest. rev-vdW-DF2 relaxed only r²SCAN+rVV10's lowest, or failing that HSE06's. Each of these three functionals has its own lattice, which is strained and held. Forces were brought under 0.025 eV/Å. The charges from −2 to +2 were tried. The screened hybrid is a single point on HSE06's structure. It is r²SCAN with a share of exact exchange that follows the sheet's calculated screening, from 6% at short range to 100% at long range. Spin–orbit coupling is only in the values that name it, which are single points with any moment along the normal. Each listed charge's lowest state in the main cell was tested by our DFT code's search for lower electronic states. A charged cell is corrected to a lone defect by our own form of the dielectric-slab correction (after Komsa and others, Phys. Rev. X 4, 031044), with r²SCAN+rVV10's static polarisabilities and the far atoms' potentials.", "lab_check_and_known_error": "This kind missed its lab check for levels, sites and ionisation energies, and passed it for the type of doping. The levels were measured by tunnelling in Mo and W dichalcogenides on substrates, while these sheets are free, and are themselves uncertain by 0.1 to 0.35 eV. With spin–orbit shifts added, HSE06's one-electron levels missed 21 measured depths by 0.30 eV on average (14% of the gap, against a mark of 10%), mostly by being shallower, and ordered 87% of clearly different pairs rightly. Its charge transition levels missed 12 by 0.29 eV (15%), the screened hybrid's by 0.27 (14%), and both ordered only 55% rightly. HSE06 had the measured type of doping in 24 of 26 cases, and the site, shape or spin in 10 of 14, some of them measured on thicker crystals, and two hosts' ionisation energies missed by 3% on average. Before doubtful measurements were set aside those were 25 of 29, 10 of 15 and, for three hosts, 6%. No formation energy was checked against a measurement. In r²SCAN+rVV10, and mostly in Mo and W dichalcogenides, a cell about twice as large moved formation energies and levels by 0.02 eV on average (under 1% of the mean energy or gap), though a shallow carrier's can move by 0.2. In that functional VASP repeated 49 formation energies to 0.02 eV on average (0.7% of their mean size), and 99 levels to under 0.01 eV (0.3% of the gap). In 59 cases from across this kind, a search with three times the starts found an HSE06 state that was over 0.1 eV lower (4% of a typical gap) at 10 of 195 charges, by up to 0.85 eV, though at none in a Mo or W dichalcogenide.", "definitions": "A defect counts as named while its guests stay near their sites and no other atom leaves its own by most of a bond. Other defects of the same atoms, such as swaps, weren't searched in full. Charge transition levels are thermodynamic, between the lowest shapes and spins found at each charge, and include the weakly screened energy of charging a sheet in vacuum. Of the band gaps, only the screened hybrid's and G₀W₀'s have that energy too, so a level just beyond another method's edge (a negative depth) can be inside a free sheet's gap. The screened hybrid's depths can be a few tenths of an eV too large, as its gap is mostly wider than G₀W₀'s and lacks spin–orbit coupling. A substrate or a dielectric would narrow the gap, and make donors and acceptors shallower. A carrier spreads over the cell if its mean weight on the outer half of the atoms is over 60% of that on all. A charge that is only such a carrier isn't counted, and a method that doesn't hold a charge has no value for its levels. A defect that is positive at mid-gap acts as a donor, and one that is negative as an acceptor, while a neutral one may still be a deep trap. There two charges are given where a level lies within 0.1 eV, and a neutral defect's spread carrier counts as given up. The screening length is 2π times the in-plane polarisability. One-electron levels are Kohn–Sham eigenvalues above that method's valence band, aligned by the far atoms with no charge correction. They're among the ten bands on either side of the last filled one, less those that spread over the cell. Without spin or spin–orbit coupling each holds two electrons. HSE06's solid reservoirs have r²SCAN+rVV10's cells, which are scaled to its own minimum unless they hold layers, chains or molecules. In a limit that is rich in one of the host's elements, the monolayer sets the other's, and no further compound is considered. A method in which the monolayer is unstable against its elements has no such limits. Heights count from the bent sheet, and nearest atoms are in Å from the defect's middle, with z along the normal. Moments are Hirshfeld's. A small v is a vacancy.", "notes": ["Se_W(0) has opposed moments in HSE06, which favours them, so it may be a broken-symmetry stand-in for the true spin state. Its largest moment is 0.2 μB there, and 0.0 in r²SCAN+rVV10.", "In HSE06 the level to the charge +2 lies well inside the valence band, and isn't listed.", "In HSE06 the level to the charge -2 lies well inside the conduction band, and isn't listed."], "host_values": {"lattice_constants_Å": {"HSE06": [3.353], "r²SCAN+rVV10": [3.365], "rev-vdW-DF2": [3.37]}, "bonds_in_HSE06_Å": {"W–Se": [2.54]}, "band_gap_eV": {"HSE06": 1.79, "screened hybrid": 2.29, "r²SCAN+rVV10": 1.46, "rev-vdW-DF2": 1.37, "r²SCAN+rVV10 with spin–orbit coupling": 1.17}, "valence_band_from_the_vacuum_eV": {"HSE06": -5.56, "screened hybrid": -5.84, "r²SCAN+rVV10": -5.44, "rev-vdW-DF2": -5.41, "r²SCAN+rVV10 with spin–orbit coupling": -5.17}, "static_screening_length_in_r²SCAN+rVV10_Å": 45.5, "formation_energy_eV_per_formula_unit": {"HSE06": -1.91, "r²SCAN+rVV10": -1.59, "rev-vdW-DF2": -1.45}}, "formation_energy_when_neutral_eV": {"from solid Se (P3_121) and bcc W": {"HSE06": 4.85, "r²SCAN+rVV10": 4.37, "rev-vdW-DF2": 4.08}, "W-rich": {"HSE06": 5.81, "r²SCAN+rVV10": 5.16, "rev-vdW-DF2": 4.8}, "Se-rich": {"HSE06": 2.95, "r²SCAN+rVV10": 2.78, "rev-vdW-DF2": 2.63}}, "charge_with_the_Fermi_level_at_mid_gap": {"HSE06": "0", "screened hybrid": "0", "r²SCAN+rVV10": "0", "rev-vdW-DF2": "0"}, "charges_stable_within_the_gap": {"HSE06": [1, 0, -1], "screened hybrid": [1, 0, -1]}, "charge_transition_levels": [{"transition": "(+1/0)", "from_the_vacuum_eV": {"HSE06": -5.36, "screened hybrid": -5.39, "r²SCAN+rVV10": -5.41, "rev-vdW-DF2": -5.47, "r²SCAN+rVV10 with spin–orbit coupling": -5.35}, "above_the_valence_band_eV": {"HSE06": 0.2, "screened hybrid": 0.46, "r²SCAN+rVV10": 0.03, "rev-vdW-DF2": -0.07, "r²SCAN+rVV10 with spin–orbit coupling": -0.18}, "below_the_conduction_band_eV": {"HSE06": 1.59, "screened hybrid": 1.83, "r²SCAN+rVV10": 1.43, "rev-vdW-DF2": 1.43, "r²SCAN+rVV10 with spin–orbit coupling": 1.34}}, {"transition": "(0/-1)", "from_the_vacuum_eV": {"HSE06": -4.23, "screened hybrid": -4.25, "r²SCAN+rVV10": -4.22, "rev-vdW-DF2": -4.22, "r²SCAN+rVV10 with spin–orbit coupling": -4.2}, "above_the_valence_band_eV": {"HSE06": 1.33, "screened hybrid": 1.6, "r²SCAN+rVV10": 1.22, "rev-vdW-DF2": 1.18, "r²SCAN+rVV10 with spin–orbit coupling": 0.97}, "below_the_conduction_band_eV": {"HSE06": 0.46, "screened hybrid": 0.69, "r²SCAN+rVV10": 0.24, "rev-vdW-DF2": 0.18, "r²SCAN+rVV10 with spin–orbit coupling": 0.19}}], "agreement_of_the_methods": "HSE06, r²SCAN+rVV10 and rev-vdW-DF2 agree on the sign of the formation energy from the elements, and span 0.77 eV, or 16% of the largest. HSE06, screened hybrid, r²SCAN+rVV10 and rev-vdW-DF2 agree on its charge at mid-gap. From the vacuum, the 4 functionals' (+1/0) levels span 0.11 eV, or 6% of HSE06's gap. From the vacuum, the 4 functionals' (0/-1) levels span 0.03 eV, or 2% of HSE06's gap.", "states": [{"charge": 1, "method": "HSE06", "net_spin_μB": 1, "structure": "One Se lies 0.82 Å sideways from a site of W, with 4 Se at 2.54 Å and 2 W at 2.78 Å. From it, that site's other neighbours are 2 Se at 3.36 Å.", "largest_moments_μB": ["W 0.22", "W 0.22", "W 0.21", "W 0.20"], "Bader_charges_e": ["Se +0.16"], "one_electron_levels_in_the_gap_eV": {"HSE06": ["0.14: up, filled, 72% on W, 28% on Se", "0.92: up, empty, 51% on W, 49% on Se", "1.46: up, empty, 73% on W, 27% on Se", "0.73: down, empty, 70% on W, 30% on Se", "1.31: down, empty, 58% on W, 42% on Se", "1.68: down, empty, 74% on W, 26% on Se"], "r²SCAN+rVV10 with spin–orbit coupling": ["0.20: empty", "0.47: empty", "0.69: empty", "0.92: empty", "1.04: empty"]}, "charge_correction_eV": 0.71, "nearest_atoms": ["Se 0.00 0.00 0.00", "Se 1.89 -0.22 1.67", "Se 1.89 -0.22 -1.67", "Se -1.90 -0.22 1.67", "Se -1.90 -0.22 -1.67", "Se -0.01 2.94 -1.63", "Se 0.00 2.94 1.63", "W 1.75 -2.17 0.00", "W -1.75 -2.16 0.00", "W 1.65 3.86 0.00", "W -1.65 3.86 0.00", "Se 0.00 -3.09 1.64", "Se 0.00 -3.09 -1.64", "W 3.50 0.77 0.00", "W -3.51 0.77 0.00"], "next_states_found": [{"higher_by_eV": {"HSE06": 0.32}, "net_spin_μB": 3, "structure": "One Se lies 0.86 Å sideways from a site of W, with 4 Se at 2.54 Å and 2 W at 2.75 Å. From it, that site's other neighbours are 2 Se at 3.26 Å."}]}, {"charge": 0, "method": "HSE06", "net_spin_μB": 0, "structure": "One Se lies 0.87 Å sideways from a site of W, with 4 Se at 2.54 Å and 2 W at 2.76 Å. From it, that site's other neighbours are 2 Se at 3.36 Å.", "largest_moments_μB": ["W 0.24", "W -0.24", "W -0.11", "W 0.11"], "Bader_charges_e": ["Se +0.15"], "one_electron_levels_in_the_gap_eV": {"HSE06": ["0.06: up, filled, 92% on Se, 8% on W", "0.31: up, filled, 69% on W, 31% on Se", "1.25: up, empty, 56% on W, 44% on Se", "1.63: up, empty, 71% on W, 29% on Se", "0.06: down, filled, 92% on Se, 8% on W", "0.31: down, filled, 69% on W, 31% on Se", "1.25: down, empty, 56% on W, 44% on Se", "1.63: down, empty, 71% on W, 29% on Se"], "r²SCAN+rVV10 with spin–orbit coupling": ["0.10 (×2): filled", "0.68 (×2): empty", "1.02 (×2): empty"]}, "nearest_atoms": ["Se 0.00 0.00 0.00", "Se 1.90 -0.17 1.67", "Se 1.90 -0.17 -1.67", "Se -1.90 -0.17 1.67", "Se -1.90 -0.17 -1.67", "Se 0.00 2.95 1.62", "Se 0.00 2.95 -1.62", "W 1.78 -2.11 0.00", "W -1.78 -2.11 0.00", "W -1.66 3.87 0.00", "W 1.66 3.87 0.00", "Se 0.00 -3.02 1.63", "Se 0.00 -3.02 -1.63", "W 3.49 0.84 0.00", "W -3.49 0.84 0.00"], "next_states_found": [{"higher_by_eV": {"HSE06": 0.2}, "net_spin_μB": 2, "structure": "One Se lies 0.79 Å sideways from a site of W, with 4 Se at 2.54 Å and 2 W at 2.79 Å. From it, that site's other neighbours are 2 Se at 3.35 Å."}]}, {"charge": -1, "method": "HSE06", "net_spin_μB": 1, "structure": "One Se lies 0.84 Å sideways from a site of W, with 4 Se at 2.53 Å and 2 W at 2.76 Å. From it, that site's other neighbours are 2 Se at 3.34 Å.", "largest_moments_μB": ["W 0.44", "W 0.44", "W -0.12", "W -0.12", "Se 0.08", "Se 0.08"], "Bader_charges_e": ["Se +0.18"], "one_electron_levels_in_the_gap_eV": {"HSE06": ["0.12: up, filled, 92% on Se, 8% on W", "0.29: up, filled, 71% on W, 29% on Se", "0.78: up, filled, 52% on W, 48% on Se", "0.32: down, filled, 92% on Se, 8% on W", "0.59: down, filled, 71% on W, 29% on Se", "1.63: down, empty, 58% on W, 43% on Se"], "r²SCAN+rVV10 with spin–orbit coupling": ["0.01: filled", "0.13 (×2): filled", "0.32: filled", "0.60: filled", "1.04: empty"]}, "charge_correction_eV": 0.71, "nearest_atoms": ["Se 0.00 0.00 0.00", "Se 1.88 -0.19 1.69", "Se -1.88 -0.19 1.69", "Se 1.88 -0.19 -1.69", "Se -1.88 -0.19 -1.68", "Se 0.00 2.91 1.63", "Se 0.00 2.91 -1.63", "W 1.78 -2.12 0.00", "W -1.78 -2.12 0.00", "W 1.66 3.84 0.00", "W -1.67 3.84 0.00", "Se 0.00 -3.04 1.63", "Se 0.00 -3.04 -1.63", "W 3.49 0.82 0.00", "W -3.49 0.82 0.00"]}], "lowest_neutral_shapes_of_the_search": [{"method": "r²SCAN+rVV10, roughly, in the small cell", "above_the_lowest_eV": 0.0, "net_spin_μB": 0, "structure": "One Se lies 0.85 Å sideways from a site of W, with 4 Se at 2.54 Å and 2 W at 2.77 Å. From it, that site's other neighbours are 2 Se at 3.32 Å."}, {"method": "r²SCAN+rVV10, roughly, in the small cell", "above_the_lowest_eV": 0.94, "net_spin_μB": 0, "structure": "One Se lies 0.81 Å sideways from a site of W, with 2 Se at 2.49 Å and 2 W at 2.67 Å. From it, that site's other neighbours are 4 Se at 3.07 Å."}], "run_times": ["r²SCAN+rVV10 single point in our DFT code (48 atoms): 22 s on 4 vCPUs (AMD EPYC).", "r²SCAN+rVV10 rough relaxations of the search, up to eight in turn, in our DFT code, 17 runs (48 atoms): 40 to 1,824 s each on 4 vCPUs (AMD EPYC, Intel Xeon).", "relaxations with a learned potential, and not DFT (48 atoms): 9 s on one shared H100.", "relaxations with the learned potential PET-MAD, and not DFT (48 atoms): 60 s on 16 vCPUs (Intel Xeon).", "r²SCAN+rVV10 single point in our DFT code, 7 runs (108 atoms): 34 to 177 s each on 16 vCPUs (AMD EPYC, Intel Xeon).", "r²SCAN+rVV10 relaxation in our DFT code, 10 runs (108 atoms): 87 to 640 s each on 16 vCPUs (AMD EPYC, AMD EPYC 9755, Intel Xeon).", "HSE06 single point in our DFT code (108 atoms): 14 s on one H200.", "HSE06 relaxation in our DFT code, 5 runs (108 atoms): 345 to 848 s each on 16 vCPUs (AMD EPYC, AMD EPYC 9755, Intel Xeon, Intel Xeon 6975P-C).", "HSE06 relaxation in our DFT code, 3 runs (108 atoms): 14 to 46 s each on one H100.", "HSE06 search for a lower electronic state in our DFT code, 5 runs (108 atoms): 44 to 72 s each on one H100.", "r²SCAN+rVV10 search for a lower electronic state in our DFT code, 6 runs (108 atoms): 324 to 723 s each on 16 vCPUs (AMD EPYC, Intel Xeon).", "screened hybrid single point in our DFT code (108 atoms): 32 s on one H200.", "screened hybrid single point with a search for a lower electronic state in our DFT code, 5 runs (108 atoms): 67 to 164 s each on one H100.", "rev-vdW-DF2 single point in our DFT code (108 atoms): 33 s on 16 vCPUs (AMD EPYC).", "rev-vdW-DF2 relaxation with a search for a lower electronic state in our DFT code, 5 runs (108 atoms): 96 to 235 s each on 16 vCPUs (AMD EPYC, Intel Xeon).", "r²SCAN+rVV10 spin–orbit single point in our DFT code (108 atoms): 16 s on one H200.", "r²SCAN+rVV10 spin–orbit single point with a search for a lower electronic state in our DFT code, 5 runs (108 atoms): 23 to 47 s each on one H100."]}